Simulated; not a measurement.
{"formula": "Ag3F8", "space_group": "P2_1/c", "property": "band gap and magnetic moments under pressure", "method": {"name": "r²SCAN, from cells of slightly less and more volume with the shape and atoms relaxed, at 0 K", "program": "dft", "known_error": "In our tests of r²SCAN on nine mostly stiff crystals without moments, the gap's dE/d ln V was on average 1.0 eV from the measured one and its dE/dP 7 meV per GPa, though a soft crystal's error per GPa can be many times that, and those tests say nothing of a magnet's slopes."}, "notes": ["The remaining notes are on the crystal's structure and ground state.", "r²SCAN can choose the wrong magnetic order, or give one to a crystal that really has none."], "caution": "Some of these results are doubtful; see the notes after them.", "values": {"gap_slope_with_pressure_meV_per_GPa": -2.6, "gap_slope_with_log_volume_eV": 0.07, "least_direct_gap_slope_with_log_volume_eV": 0.09, "log_moment_slope_with_log_volume": 0.06, "hydrostatic_bulk_modulus_GPa": 26.5}, "structure": {"cell": {"a": 4.952, "b": 11.155, "c": 6.961, "beta": 128.99}, "sites": [["Ag", "2a", 0, 0, 0], ["Ag", "4e", 0.2506, 0.1855, 0.5218], ["F", "4e", 0.0522, 0.7183, 0.7695], ["F", "4e", 0.0894, 0.0347, 0.3373], ["F", "4e", 0.4173, 0.1679, 0.208], ["F", "4e", 0.4621, 0.5928, 0.6711]], "relaxed_in": "r²SCAN", "starting_structure": "a measured one from the Crystallography Open Database"}, "ground_state": {"method": "r²SCAN", "program": "dft", "energy_above_hull_meV_per_atom": 0, "band_gap_eV": 0.83, "magnetic_order": "antiferromagnetic", "kind_of_order_is_decided_in_this_method": false}, "notes_on_the_results": {"notes": ["With 2% less and more volume (steps of 0.02 in ln V), and the shape and atoms relaxed, in the same magnetic order, the pressure changes by +0.59 and −0.47 GPa, which is a bulk modulus of 26.5 GPa. Each 1% of volume changes a by 0.41%, b by 0.39% and c by 0.53%, and the angles too.", "The r²SCAN gap changes by +1 meV when squeezed and by +4 meV when stretched, so dE/d ln V is 0.07 eV and dE/dP is −2.6 meV per GPa. The two sides differ, so that slope is rough.", "The least direct gap changes by +1 meV when squeezed and by +4 meV when stretched, so its dE/d ln V is 0.09 eV and its dE/dP is −3.3 meV per GPa. The two sides differ, so that slope is rough.", "The integral of the spin density's size, which is 0.10 μB per atom, changes by −0.16% when squeezed and by +0.10% when stretched, so d ln m/d ln V is 0.06.", "A slope of under 1 eV in the volume is within the method's error, so even its sign is unsure.", "The remaining notes are on the crystal's structure and ground state.", "The magnetic order is undecided, since the lowest states are too close to rank with confidence.", "The gap depends on the order: in r²SCAN and on the same k-points, another state, with a net moment of 1.0 μB per formula unit, has a gap that is 0.11 eV narrower.", "Without a U, the gap in r²SCAN of a compound with moments on an open d shell can be several times too narrow."]}, "run_times": {"this_property": ["r²SCAN relaxation in a fixed cell, 9 runs (44 atoms, 72 k-points, spin-polarised): from 91 s (1 step) to 4.0 min (7 steps) on 16 vCPUs (AMD EPYC), summing to 27 min.", "r²SCAN single point with band energies, 3 runs (44 atoms, 72 k-points, spin-polarised): from 80 s (bands at 28 k-points) to 2.7 min (bands at 73 k-points) on 16 vCPUs (AMD EPYC), summing to 6.6 min.", "Together these used 8.9 vCPU-hours."]}}